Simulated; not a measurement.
{"film": "amorphous InGaZnO₄", "defect": "one added H", "method": "Plane-wave PAW DFT in VASP 6.6.1, with the potentials In_d, Ga_d_GW, Zn, O and H, at 450 eV, in a periodic amorphous cell of about 72 metal atoms, made self-consistent at the one k-point (¼, ¼, ¼). Each run begins with a rough one in PBEsol, which in a charged cell gives a BRMIX warning, as it starts from neutral atoms. Every run is a single point at a structure that r²SCAN relaxed in our DFT code, in a cell that a learned potential had quenched. A defect's structure is a minimum from a search about one site. It needn't be the lowest there, nor its charge the stable one. The cell has one defect for about 100 O, and a uniform background cancels any charge. Its O are matched to the perfect film's by the least movement, which also names any vacant site, and a distance from the defect is from the nearest of that site and its H. The O K edge is the absorption of X-rays by one O's 1s electron, in the dipole approximation, as the mean of three polarisations. The cell is made self-consistent, without spin, with a whole 1s electron or half of one taken from that O and from the cell, in the meta-GGA r²SCAN or LAK. With that density held, the empty levels are found at four special k-points. A line's energy is its level, plus the cost in total energy of the whole hole in the same functional, plus one constant for each method, which puts crystalline ZnO's highest peak at 537.6 eV, the median of seven published spectra, which span 1.1 eV. Lines are Gaussians, 1 eV wide at half height, and there are no vibrations or excitations of a second electron. Everything is for 528 to 548 eV. The edge is where the cross-section first reaches 0.25 Mb, the mean energy is weighted by it, and a peak is a maximum that stands out by 3% of the highest. An initial-state shift is the depth of r²SCAN's 1s level with no hole, less the mean in the perfect cell. For that, the levels of the half of the atoms that lie furthest from the defect are aligned with the perfect cell's. The O is the hydroxyl's, or at a vacancy the one within 4 Å whose level the vacancy changes most, up or down. It's compared with the O at the same site of the perfect film. A film's spectrum would be the mean over all its O. The initial-state shifts aren't corrected for the charged defect's periodic images or background. In, Ga and Zn count as bonded to O within 2.65, 2.35 and 2.5 Å, and to H within 2.45, 2.2 and 2.25, and H to O within 1.3.", "film's_making": "The film is modelled by 8 cubic, periodic and stoichiometric cells of 168 atoms, with no surface and no hydrogen of their own. A learned potential cooled each from a melt, at 10 K/ps from 1,900 to 700 K, at no pressure. r²SCAN relaxed the cells to zero pressure, though a cube keeps a shear stress of about 1 GPa, and aged them: it put a vacancy (neutral, and +2) or a proton at each O, or a hydride beside each metal atom, relaxed, undid that and relaxed again, and kept any form that was over 0.04 eV lower with no O–O or metal–metal bond. A wider search can still find lower ones. A sputtered or ALD film isn't made so, and its structure may differ.", "known_errors": "At three sites in r²SCAN with a whole hole, a 3×3×3 mesh in place of the four k-points changed the cross-section by 1% on average, and moved the edge and peaks by at most 0.1 eV, though a faint peak can come or go. No larger cell was tried, and no second code has repeated a spectrum.", "lab_check": "Six measured peaks of crystalline β-Ga₂O₃, In₂O₃ and Mg(OH)₂ were compared with our nearest ones. On the scale that we had fixed beforehand, from the highest peaks of ZnO and MgO, r²SCAN's with a whole hole were 1.0 eV off on average, or 30% of the peaks' spacing, which misses our bar of 15%. That matched different peaks of MgO, so after seeing the spectra we set the scale here on ZnO alone. On it the miss is 0.5 eV (15%) with a whole hole in either functional, which is no fresh test. Half a hole does as well on the oxides, but gives no separate first peak in the hydroxide. The heights weren't checked, and we found no measured spectrum of a film like these or of a defect.", "series": "O K edges: added H atoms in amorphous InGaZnO₄", "cell": {"name": "cell 1, site 162", "atoms_with_no_defect": "In24 Ga24 Zn24 O96", "side_Å": 12.93, "film's_density_g/cm³": 5.84}, "charge": "+1", "hydrogen_is": "a hydroxyl", "atoms_within_4_Å_of_the_defect_or_described_below,_by_their_numbers_in_this_cell,_xyz_in_Å": "H 168: 0.00 0.00 0.00; O 93: -0.98 -0.10 -0.03; O 152: 1.66 0.00 -0.71; In 4: -0.98 1.53 -1.69; In 9: 2.34 0.61 1.18; In 16: -1.37 -2.30 0.42; Ga 36: -2.30 1.05 1.00; Ga 33: 1.73 -1.80 -1.20; O 79: -1.14 2.57 0.15; O 116: 1.42 -0.95 2.25; O 149: 0.69 -2.79 -0.08; O 162: 1.24 2.01 2.16; O 108: -3.01 -0.83 1.31; O 125: 0.77 2.13 -2.59; O 96: -1.47 0.19 -3.12; In 10: 2.60 1.33 -2.14; O 83: 1.18 -1.83 -2.94; Ga 24: 0.13 -1.21 3.51; O 84: -1.19 -2.31 2.70; O 158: -1.76 -2.88 -1.63; In 1: 0.50 3.61 1.13; O 134: 3.50 1.91 -0.10", "about_this_form": ["The perfect film here is a lower form of the cell, to which the search for this defect led."], "O": "atom 93", "is": "a hydroxyl's O", "neighbours_(and_how_many_O_each_metal_has)": "Ga at 2.02 Å (5 O), In at 2.28 Å (6 O), In at 2.33 Å (5 O); H at 0.983 Å", "from_the_defect_Å": 0.98, "in_the_perfect_film": "Ga at 1.85 Å (4 O), In at 2.13 Å (5 O), In at 2.22 Å (6 O)", "moved_from_there_Å": 0.26, "initial-state_shift_in_r²SCAN_eV": 1.07, "of_which_the_change_from_the_perfect_film_eV": 1.28, "absorption_in_the_perfect_film": {"cross-section_in_Mb_at_every_0.5_eV_from_528_eV": {"r²SCAN, whole hole": "0.00 0.00 0.00 0.00 0.01 0.03 0.10 0.25 0.51 0.90 1.22 1.11 0.80 0.65 0.65 0.69 0.70 0.61 0.52 0.50 0.50 0.53 0.57 0.59 0.56 0.52 0.48 0.42 0.40 0.41 0.40 0.34 0.29 0.30 0.37 0.42 0.43 0.41 0.40 0.42 0.42", "r²SCAN, half a hole": "0.00 0.00 0.00 0.00 0.02 0.06 0.15 0.26 0.45 0.75 1.10 1.18 0.99 0.85 0.86 0.94 0.86 0.74 0.67 0.63 0.61 0.63 0.68 0.69 0.68 0.65 0.58 0.53 0.52 0.52 0.46 0.37 0.34 0.38 0.43 0.47 0.47 0.45 0.46 0.47 0.46", "LAK, whole hole": "0.00 0.00 0.00 0.00 0.01 0.03 0.11 0.27 0.53 0.92 1.21 1.09 0.81 0.66 0.65 0.68 0.67 0.57 0.50 0.47 0.47 0.50 0.53 0.54 0.52 0.49 0.45 0.42 0.41 0.42 0.39 0.33 0.29 0.31 0.38 0.42 0.42 0.40 0.39 0.41 0.42"}, "peaks_in_eV_(and_Mb)": {"r²SCAN, whole hole": "533.1 (1.23), 535.8 (0.71), 539.5 (0.59)", "r²SCAN, half a hole": "533.3 (1.20), 535.5 (0.94), 539.3 (0.69)", "LAK, whole hole": "533.1 (1.22), 535.7 (0.69), 539.5 (0.54)"}, "edge_eV": {"r²SCAN, whole hole": 531.49, "r²SCAN, half a hole": 531.46, "LAK, whole hole": 531.45}, "mean_energy_eV": {"r²SCAN, whole hole": 538.37, "r²SCAN, half a hole": 538.49, "LAK, whole hole": 538.33}}, "absorption_with_the_defect": {"cross-section_in_Mb_at_every_0.5_eV_from_528_eV": {"r²SCAN, whole hole": "0.00 0.00 0.00 0.00 0.00 0.00 0.00 0.00 0.01 0.04 0.12 0.28 0.56 0.98 1.18 0.95 0.82 0.93 0.96 0.90 0.89 0.97 0.99 0.84 0.70 0.57 0.47 0.48 0.54 0.53 0.53 0.54 0.52 0.44 0.38 0.40 0.37 0.36 0.36 0.35 0.36", "r²SCAN, half a hole": "0.00 0.00 0.00 0.00 0.00 0.00 0.00 0.01 0.03 0.08 0.15 0.27 0.50 0.84 1.07 0.91 0.70 0.70 0.80 0.83 0.83 0.96 1.06 1.06 1.00 0.83 0.69 0.70 0.70 0.69 0.71 0.74 0.69 0.56 0.54 0.51 0.47 0.44 0.41 0.41 0.41", "LAK, whole hole": "0.00 0.00 0.00 0.00 0.00 0.00 0.00 0.00 0.01 0.03 0.10 0.25 0.51 0.93 1.22 1.05 0.88 0.93 0.94 0.90 0.88 0.92 0.95 0.81 0.67 0.56 0.46 0.44 0.49 0.51 0.51 0.53 0.54 0.47 0.39 0.39 0.37 0.36 0.36 0.35 0.35"}, "peaks_in_eV_(and_Mb)": {"r²SCAN, whole hole": "534.9 (1.18), 536.8 (0.98), 538.8 (1.01), 543.5 (0.54)", "r²SCAN, half a hole": "535.0 (1.07), 539.2 (1.07), 543.6 (0.74)", "LAK, whole hole": "535.0 (1.22), 536.8 (0.95), 538.8 (0.96), 543.8 (0.54)"}, "edge_eV": {"r²SCAN, whole hole": 533.42, "r²SCAN, half a hole": 533.43, "LAK, whole hole": 533.49}, "mean_energy_eV": {"r²SCAN, whole hole": 539.4, "r²SCAN, half a hole": 539.96, "LAK, whole hole": 539.4}}, "change_from_the_perfect_film_eV": {"edge": {"r²SCAN, whole hole": 1.93, "r²SCAN, half a hole": 1.97, "LAK, whole hole": 2.04}, "mean energy": {"r²SCAN, whole hole": 1.04, "r²SCAN, half a hole": 1.47, "LAK, whole hole": 1.07}}, "run_times": ["r²SCAN ground state, with core levels and field gradients, in VASP, 2 runs (168 to 169 atoms): 487 to 527 s each on 16 vCPUs (Intel Xeon).", "r²SCAN single point with a core hole, and its absorption at that density, in VASP, 2 runs (168 to 169 atoms): 2,101 to 2,606 s each on 16 vCPUs (AMD EPYC).", "r²SCAN single point with half a core hole, and its absorption at that density, in VASP, 2 runs (168 to 169 atoms): 2,064 to 2,913 s each on 16 vCPUs (AMD EPYC, Intel Xeon).", "LAK single point with a core hole, and its absorption at that density, in VASP, 2 runs (168 to 169 atoms): 1,927 to 2,387 s each on 16 vCPUs (AMD EPYC, Intel Xeon).", "LAK ground state, with core levels and field gradients, in VASP, 2 runs (168 to 169 atoms): 571 to 885 s each on 16 vCPUs (AMD EPYC, Intel Xeon)."]}